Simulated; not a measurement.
{"material": "an amorphous solid of 9.2% Na₂O, 10.9% K₂O, 12.3% BaO, 8.1% Al₂O₃, 2.4% SiO₂, 57.2% P₂O₅ by moles", "nominal_atomic_percent": {"Al": 3.03, "Ba": 2.31, "K": 4.09, "Na": 3.45, "O": 65.2, "P": 21.47, "Si": 0.44}, "how_its_cells_were_made": "The learned potential PET-MAD-S 1.6 cooled 6 melts of about 100 atoms (starting temperature 2600 to 3500 K) at 57 to 76 K/ps, with its pressure corrected to DFT's, to 45% of their starting temperature, and then to 300 K in a few ps. VASP, in r²SCAN+rVV10 without spin, then relaxed each glass's atoms and volume at 0 K. Springs kept the hot anions from pairing. So fast a quench leaves more disorder than a real glass has, and the composition may really crystallise or unmix.", "cell": "Number 3 of 6. One cell's values scatter about the glass's.", "atoms_in_the_cell": {"Al": 3, "Ba": 2, "K": 4, "Na": 3, "O": 65, "P": 22}, "structure": {"method": "A learned potential's quench, last relaxed in r²SCAN+rVV10 by our DFT code.", "cubic_cell_side_angstrom": 11.27, "positions_angstrom": {"Al": [[7.78, 8.71, 3.87], [4.42, 3.34, 0.5], [0.76, 6.5, 7.07]], "Ba": [[2.07, 0.5, 6.17], [0.3, 3.11, 10.82]], "K": [[7.08, 4.86, 5.56], [6.56, 1.15, 5.54], [2.02, 7.51, 0.2], [7.87, 5.79, 1.13]], "Na": [[3.25, 5.31, 2.82], [5.13, 8.76, 0.93], [8.29, 1.33, 10.58]], "O": [[9.17, 7.73, 4.65], [0.14, 6.76, 3.83], [5.74, 3.93, 7.6], [7.09, 3.87, 2.9], [10.77, 6.23, 8.25], [5.63, 4.17, 10.64], [8.45, 6.77, 9.02], [3.56, 0.21, 10.14], [9.91, 5.19, 10.39], [0.88, 5.03, 6.1], [5.74, 10.8, 1.81], [10.03, 9.61, 1.12], [7.06, 8.74, 9.05], [3.86, 5.18, 0.52], [4.66, 7.22, 2.54], [8.86, 4.58, 8.14], [1.93, 10.59, 3.73], [4.18, 5.92, 9.37], [7.89, 10.57, 0.16], [4.56, 8.14, 4.91], [11.06, 9.21, 4.01], [4.11, 2.36, 6.34], [8.29, 2.56, 6.8], [3.18, 9.48, 1.75], [9.24, 2.6, 3.37], [1.04, 10.48, 1.28], [5.83, 6.72, 11.03], [2.35, 6.53, 7.8], [4.42, 2.12, 8.78], [5.29, 10.44, 8.84], [8.49, 8.17, 11.02], [7.39, 10.78, 7.51], [2.57, 2.08, 4.13], [2.86, 10.1, 8.13], [10.58, 0.11, 2.8], [7.29, 1.36, 2.58], [1.89, 1.65, 8.84], [5.78, 8.83, 6.96], [4.8, 5.68, 4.53], [10.25, 6.95, 1.59], [10.23, 4.78, 2.82], [3.12, 2.54, 10.83], [8.8, 10.25, 4.06], [5.56, 1.93, 0.85], [0.09, 7.77, 6.03], [1.17, 5.59, 1.9], [10.72, 3.26, 7.04], [3.54, 3.16, 2.08], [9.68, 5.05, 5.52], [8.53, 2.94, 0.97], [1.81, 5.03, 9.73], [6.75, 7.22, 3.98], [3.21, 4.16, 7.84], [3.8, 8.98, 10.26], [0.27, 2.69, 2.18], [10.75, 0.14, 5.3], [4.41, 10.57, 5.7], [10.5, 0.72, 0.33], [11.26, 3.27, 4.6], [6.53, 9.69, 4.71], [4.88, 1.43, 3.23], [9.64, 9.07, 8.91], [2.87, 0.77, 1.91], [7.86, 8.75, 2.04], [9.61, 2.35, 9.06]], "P": [[4.96, 5.56, 10.76], [5.83, 0.97, 2.0], [10.25, 10.62, 4.18], [2.84, 5.4, 8.73], [5.26, 9.39, 5.49], [5.21, 6.96, 3.9], [3.17, 1.64, 9.6], [4.49, 3.18, 7.51], [3.75, 10.1, 9.3], [10.87, 4.25, 5.81], [3.37, 1.91, 2.92], [9.6, 5.66, 9.02], [8.47, 9.39, 0.81], [2.35, 10.55, 2.32], [8.53, 8.3, 9.43], [6.44, 9.8, 8.02], [10.67, 7.84, 4.68], [9.26, 3.03, 7.78], [11.12, 6.07, 2.38], [7.96, 2.82, 2.34], [10.63, 3.28, 3.16], [10.84, 10.96, 1.31]]}}, "density": {"method": "The volume that VASP's r²SCAN+rVV10 gave after the learned potential's quench.", "known_error": "It was 4% from the measured density (root mean square) in 45 oxide glasses and dense films.", "g_per_cm3": 2.67}, "thermal_conductivity": {"method": "Calculated by the harmonic theory of Allen and Feldman, in r²SCAN+rVV10 without spin, by our plane-wave PAW DFT code. That relaxed the cell's atoms again at its volume, to 0.003 eV/Å, and found its force constants by perturbation theory, at 500 eV and Γ. They were interpolated to 4×4×4 wavevectors, with the long-ranged forces of the Born charges. A mode's diffusivity sums its couplings to the others by the heat flux, and we gave that sum's delta function a Gaussian's standard deviation of 1.4 meV, which is four spacings of the lower half of the modes. The modes have Bose–Einstein statistics, and the structure is frozen at every temperature. Anharmonicity, the long free paths of sound waves, any electrons' heat and a film's interfaces are left out.", "known_error": "It usually reads low, and it failed its check on films. For about 55 bulk oxide glasses at room temperature, it gave a median 0.8 of the measured value, and 0.65 to 1.1 for eight in ten. About a quarter of those were measured as diffusivities, which we multiplied by our own heat capacities. For 19 oxide and nitride films the median was 0.8 too, but that range was 0.5 to 1.6, and it predicted the changes between one laboratory's films no better than assuming none. In–Zn and In–Ga–Zn oxides read 0.45 to 0.75, and no oxide of Hf or Zr could be checked. Other temperatures are nearly unchecked, and the cold values can be much lower still, as Si₃N₄'s was at 100 K.", "at_300_k_w_per_m_k": 0.456, "along_x_y_and_z_at_300_k_w_per_m_k": [0.466, 0.414, 0.489], "by_temperature_w_per_m_k": {"100 K": 0.277, "150 K": 0.345, "200 K": 0.392, "250 K": 0.428, "300 K": 0.456, "400 K": 0.496, "500 K": 0.522, "600 K": 0.539}}, "dielectric_response": {"method": "Perturbation theory in r²SCAN+rVV10 by our DFT code, on a shifted 2×2×2 mesh, with the ions' part from the harmonic modes at Γ. One soft mode can dominate that part in a cell.", "known_error": "These weren't themselves checked against measurements. In 356 oxide cells both constants were a median 2% above those of a method in VASP, whose static constant erred by about 25% against measured oxides. That one was 1.6 to 1.8 times too high for five of nine films with much La or Zr, and only 0.4 to 0.6 of the four highest measured constants, those of Nb₂O₅, SrTa₂O₆, LaLuO₃ and a bismuth borate.", "electronic_dielectric_constant": 2.29, "static_dielectric_constant": 5.38, "mean_born_charges_e": {"Al": 2.87, "Ba": 2.69, "K": 1.21, "Na": 1.14, "O": -1.47, "P": 3.33}}, "run_times": ["r²SCAN+rVV10 relaxation, perturbation theory with a field and Allen–Feldman sums in our DFT code (99 atoms): 483 s on 16 vCPUs (AMD EPYC)."]}